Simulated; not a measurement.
{"formula": "SrCaN", "space_group": "P2_1/m", "property": "band gap", "method": {"name": "HSE06, without phonons or spin–orbit coupling", "program": "dft", "known_error": "In our tests HSE06 closed several narrow gaps, of up to 0.3 eV, and an optical one of 0.75 eV. A zero can also be false where the real crystal has a lower symmetry."}, "notes": ["The calculation keeps the crystal's symmetry, so it could miss a gap that needs orbitals or charges to order, or atoms to pair."], "values": {"band_gap_eV": 0.0}, "structure": {"cell": {"a": 6.412, "b": 3.695, "c": 7.203, "beta": 110.77}, "sites": [["Sr", "2e", 0.0004, 0.25, 0.293], ["Ca", "2e", 0.4881, 0.25, 0.6801], ["N", "2e", 0.7402, 0.25, 0.4982]], "relaxed_in": "r²SCAN+rVV10", "starting_structure": "a calculated one from the Alexandria database"}, "ground_state": {"method": "r²SCAN+rVV10", "program": "dft", "energy_above_hull_meV_per_atom": 10, "band_gap_eV": 0.0, "magnetic_order": "none"}, "run_times": {"this_property": ["HSE06 single point with band energies (6 atoms, 96 k-points, bands at 7 k-points): 15 s on 16 vCPUs (AMD EPYC)."]}}